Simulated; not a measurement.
{"formula": "CoCr2Se4", "space_group": "C2/m", "property": "magnetic ordering temperature, exchange couplings and magnons", "method": {"name": "r²SCAN linear response, with a classical Monte Carlo", "program": "The DFT code and UppASD 6.0.2"}, "notes": ["These values belong to the calculated collinear order, which may well not be the real one, and another order would have others.", "The spins are turned slightly, with all the electrons free to relax, and the energy is mapped on E = −Σ J e·e over pairs of unit vectors, so a positive J favours parallel spins.", "The model leaves out anisotropy, which can hold a collinear order against a small gain.", "The Curie–Weiss temperature is much rougher than an ordering temperature, and can have the wrong sign where couplings compete.", "A coupling's neighbours are the number of such pairs that an atom of its first site has, on average.", "With the same couplings, quantum spins S would have mean-field and Curie–Weiss temperatures (S + 1)/S times as large as these classical ones.", "The remaining notes are on the crystal's structure and ground state.", "r²SCAN's large moments can open a gap in a chalcogenide or pnictide of Fe, Co or Ni that is really a metal, as FeSe is, though a real gap may also be over twice as wide.", "r²SCAN can choose the wrong magnetic order, or give one to a crystal that really has none."], "caution": "Some of these results are doubtful; see the notes after them.", "structure": {"cell": {"a": 13.138, "b": 3.648, "c": 6.288, "beta": 118.11}, "sites": [["Co", "2a", 0, 0, 0], ["Cr", "4i", 0.2562, 0, 0.2748], ["Se", "4i", 0.1212, 0, 0.4527], ["Se", "4i", 0.3663, 0, 0.0283]], "relaxed_in": "r²SCAN", "starting_structure": "a calculated one from the Materials Project"}, "values": {"neel_temperature_K": null, "mean_field_temperature_K": null, "curie_weiss_temperature_K": -243, "model_keeps_the_order": false, "magnon_bandwidth_meV": null, "mean_spins_with_what_they_induce_μB": {"Co": 2.7, "Cr": 2.87}, "chief_couplings": [{"pair": "Co–Cr", "distance_Å": 2.97, "neighbours": 2, "spins": "opposed", "J_meV": -31.2}, {"pair": "Co–Cr", "distance_Å": 4.67, "neighbours": 4, "spins": "opposed", "J_meV": -2.6}, {"pair": "Cr–Cr", "distance_Å": 3.44, "neighbours": 2, "spins": "opposed", "J_meV": -5.6}, {"pair": "Cr–Cr", "distance_Å": 3.65, "neighbours": 2, "spins": "parallel", "J_meV": 6.9}, {"pair": "Cr–Cr", "distance_Å": 3.84, "neighbours": 2, "spins": "parallel", "J_meV": 7.7}, {"pair": "Co–Co", "distance_Å": 3.65, "neighbours": 2, "spins": "parallel", "J_meV": -18.2}, {"pair": "Co–Co", "distance_Å": 8.55, "neighbours": 4, "spins": "parallel", "J_meV": -2.9}]}, "measured": ["The measured magnetic order is antiferromagnetic, by magnetic susceptibility (quoted by Maciążek et al., Acta Physica Polonica A, 2011).", "A real order can be non-collinear, or repeat over a longer distance than any of the few arrangements that are calculated."], "ground_state": {"method": "r²SCAN", "program": "dft", "energy_above_hull_meV_per_atom": null, "magnetic_order": "antiferromagnetic"}, "notes_on_the_results": {"notes": ["In this calculation it is an insulator, with a gap of 0.52 eV. That is judged on a k-mesh, between whose points so narrow a gap may close.", "All of one atom's couplings add up to: Co +39.9, Cr +81.1 meV. In such a sum each counts as positive where it favours this order. The model fades them out between 7 and 14 Å, and each sum is of the faded ones, though the chief couplings are given whole. In the model, parallel spins lie 67 meV per spin above this order, with the structure held.", "Cooled in UppASD, the model ends in a spiral or canted state, 1.4 meV per spin below this order. That gain is 3.9% of the cooled state's energy. In that state the Co–Cr pairs at 2.97 Å that are opposed in this order have a mean cosine of −0.87, and the Co–Co pairs at 3.65 Å that are parallel in this order have a mean cosine of −0.04.", "In a classical Monte Carlo (UppASD) the cooled state orders at 157 K, against 272 K in mean field. Since that state isn't the collinear order that was calculated, neither of its temperatures is given as a value. Couplings from small turns may not hold so far from the calculated order, so they suggest only that turning some spins would lower it.", "The response is on a k-mesh of 135 points, with a smearing of 0.05 eV.", "For Cr, Mn, Fe and Ni, r²SCAN's couplings are usually too strong (judging by Alaei et al., arXiv:2504.15764). Classical spins order too low, which partly hides that in the temperature."]}, "run_times": {"this_property": ["r²SCAN single point (14 atoms, 64 k-points, spin-polarised, light settings): 19 s on 4 vCPUs (AMD EPYC).", "r²SCAN single point with exchange couplings (14 atoms, 135 k-points, spin-polarised): 2.7 min on 16 vCPUs (Intel Xeon).", "UppASD, classical Heisenberg Monte Carlo temperature scan with the model's ground state (6 spins and 798 couplings per cell, supercells of some thousands of spins): 3.1 min on 2 vCPUs (AMD EPYC).", "Together these used 50 vCPU-minutes."]}}